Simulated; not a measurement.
{"formula": "KZnPO4", "space_group": "Pna2_1", "property": "effective masses", "method": {"name": "r²SCAN without spin–orbit coupling or phonons, as the bare bands' conductivity masses, averaged over each edge's carriers at 300 K", "program": "The DFT code and BoltzTraP2 26.3.1", "known_error": "We have no test on bands as narrow as its holes', whose masses depend strongly on the functional, and whose real carriers often hop as small polarons, while in our tests the electrons' masses of 12 semiconductors were 8% off HSE06's."}, "notes": ["A carrier's mass is the harmonic mean over directions.", "The distance to the next band is the least at one k-point, among the states within 0.1 eV of the edge.", "Coordinates of k are in the reciprocal axes of the conventional cell.", "The remaining notes are on the crystal's structure and ground state.", "A real form can lie above another if it is made at high pressure or temperature. DFT can also misrank two forms, as r²SCAN puts rutile above anatase, and hcp Co above bcc.", "The gap in r²SCAN is typically 20 to 30% too narrow, by our tests."], "values": {"electron_mass_mₑ": 0.51, "electron_masses_by_direction_mₑ": {"along c": 0.48, "along b": 0.5, "along a": 0.54}, "electron_density_of_states_mass_mₑ": 0.5, "effective_density_of_conduction_states_at_300_K_per_cm3": 8.9e+18, "conduction_bottom_at": "Γ", "distance_to_the_next_conduction_band_eV": 1.63, "hole_mass_mₑ": 12, "hole_masses_by_direction_mₑ": {"along b": 6.8, "along c": 13, "along a": 28}, "hole_density_of_states_mass_mₑ": 15, "effective_density_of_valence_states_at_300_K_per_cm3": 1.5e+21, "valence_top_at": "near k = (0.08, 0, 0.25)", "distance_to_the_next_valence_band_eV": 0.0}, "structure": {"cell": {"a": 8.513, "b": 8.991, "c": 5.305}, "sites": [["K", "4a", 0.0029, 0.236, 0], ["Zn", "4a", 0.1965, 0.5845, 0.0092], ["P", "4a", 0.2087, 0.4238, 0.506], ["O", "4a", 0.0303, 0.4214, 0.48], ["O", "4a", 0.2178, 0.9366, 0.7398], ["O", "4a", 0.235, 0.7815, 0.1404], ["O", "4a", 0.2375, 0.0592, 0.1637]], "relaxed_in": "r²SCAN", "starting_structure": "a calculated one from the Materials Project"}, "ground_state": {"method": "r²SCAN", "program": "dft", "energy_above_hull_meV_per_atom": 10, "magnetic_order": "none"}, "notes_on_the_results": {"notes": ["The remaining notes are on the crystal's structure and ground state.", "The crystal lies 10 meV per atom above another structure of this formula, one from the Materials Project in space group P6_3."]}, "run_times": {"this_property": ["r²SCAN single point with band energies, 5 runs (28 atoms, 24 k-points): from 19 s (bands at 35 k-points) to 61 s (bands at 320 k-points) on 16 vCPUs (AMD EPYC), summing to 3.5 min.", "r²SCAN single point with band energies (28 atoms, 24 k-points, bands at 1 k-point): 18 s on 4 vCPUs (AMD EPYC).", "BoltzTraP2, band interpolation and Boltzmann transport (28 atoms, 13 bands, 277 irreducible k-points): 5 s on 4 vCPUs (Intel Xeon).", "Together these used 58 vCPU-minutes."]}}